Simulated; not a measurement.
{"formula": "HgCdTe2", "space_group": "P-4m2", "property": "lattice thermal conductivity", "of": {"temperature_K": 300}, "method": {"name": "the phonons' Boltzmann equation with three-phonon, four-phonon and isotope scattering, and wave-like tunnelling between branches, on forces from r²SCAN+rVV10", "program": "The DFT code, phono3py 4.13 and FourPhonon 1.3, with our own scripts for the force constants", "known_error": "In our test of r²SCAN near 300 K on 7 crystals with such strongly damped phonons, it was typically a factor of 1.4 from the measured value, and mostly too low."}, "notes": ["The conductivity is the ordered model's. Scattering by disorder is left out, so the disordered alloy's may be several times lower, above all where it mixes unlike masses.", "The conductivity is a mean over directions, for the perfect lattice as it is at 0 K, whether or not that survives to this temperature.", "The force constants were fitted to the forces in 128 randomly displaced supercells, with Born charges found by perturbation theory with r²SCAN.", "The strongest bonds set the cubic forces' share, which says little of a loosely held atom.", "The carriers' medians are weighted by the heat that each mode carries, and that of the free path needn't be the product of the other two. These medians follow whichever modes still carry the heat, so more scattering can raise them.", "Branches are counted from the lowest at each wavevector.", "The phonons' mesh has 3,757 wavevectors, and a listed mode's share of the heat is that of all its equivalent wavevectors together. The modes nearest Γ also stand for the longer waves that the mesh misses, so their shares, and those of the lowest frequencies, depend on the mesh. The four-phonon rates are sampled at random, so the lifetime and share of a mode that is scattered mostly that way can be far off.", "Tunnelling between branches is in the conductivity, and is left out of the shares of the heat and of the medians. Tunnelling isn't calculated again for any figure in grains, with one isotope or without four-phonon scattering.", "The grains' walls are taken to scatter every phonon.", "Wavevectors q are in the reciprocal axes of the conventional cell.", "The values leave out spin–orbit coupling.", "The remaining notes are on the crystal's structure and ground state.", "The ground state's two gaps alone don't show whether spin–orbit coupling has inverted the bands.", "With spin–orbit coupling a gap in r²SCAN+rVV10 is usually too narrow, unless the bands are inverted, so it needn't be nearer the real one than the gap without."], "caution": "Some of these results are doubtful; see the notes after them.", "structure": {"cell": {"a": 4.615, "c": 6.511}, "sites": [["Hg", "1a", 0, 0, 0], ["Cd", "1c", 0.5, 0.5, 0.5], ["Te", "2g", 0, 0.5, 0.2511]], "relaxed_in": "r²SCAN+rVV10", "starting_structure": "an ordered model of a disordered alloy, made by putting other elements into a structure from the Materials Project or the Crystallography Open Database and relaxing it with the learned potential PET-OMat"}, "values": {"conductivity_W_per_m_K": 0.87, "conductivity_by_axis_W_per_m_K": {"a": 0.92, "b": 0.92, "c": 0.77}, "isotopically_pure_conductivity_W_per_m_K": 0.87, "conductivity_in_100_nm_grains_W_per_m_K": 0.7, "lattice_thermal_diffusivity_mm2_per_s": 0.74, "isochoric_heat_capacity_MJ_per_m3_K": 1.17, "heat_carriers": {"median_free_path_nm": 9.8, "median_speed_km_per_s": 1.3, "median_lifetime_ps": 7.1, "percent_of_heat_capacity_that_carries_half_the_heat": 2.3}, "frequency_below_which_heat_is_carried_cm-1": {"50%": 25, "90%": 79}, "percent_of_heat_by_frequency_cm-1": {"0 to 10": 15, "10 to 20": 27, "20 to 30": 16, "30 to 40": 12, "40 to 50": 5, "50 to 60": 5, "60 to 70": 6, "70 to 80": 6, "80 to 90": 6, "over 90": 3}, "percent_of_heat_by_branch": {"1": 23, "2": 24, "3": 8, "4": 10, "5": 30, "6": 3, "7 to 12": 2}, "modes_that_carry_the_most_heat": [{"branch": 1, "at": "q = (1/17, 0, 0)", "equivalent_wavevectors": 4, "frequency_cm-1": 4, "speed_km_per_s": 1.0, "lifetime_ps": 430, "percent_of_heat": 3.4}, {"branch": 1, "at": "q = (1/17, 0, 1/13)", "equivalent_wavevectors": 8, "frequency_cm-1": 7, "speed_km_per_s": 1.1, "lifetime_ps": 130, "percent_of_heat": 2.1}, {"branch": 3, "at": "q = (1/17, 0, 0)", "equivalent_wavevectors": 4, "frequency_cm-1": 13, "speed_km_per_s": 2.9, "lifetime_ps": 33, "percent_of_heat": 2.1}, {"branch": 2, "at": "q = (1/17, 0, 1/13)", "equivalent_wavevectors": 8, "frequency_cm-1": 7, "speed_km_per_s": 1.3, "lifetime_ps": 80, "percent_of_heat": 1.7}, {"branch": 2, "at": "q = (1/17, 0, 0)", "equivalent_wavevectors": 4, "frequency_cm-1": 7, "speed_km_per_s": 1.7, "lifetime_ps": 72, "percent_of_heat": 1.6}, {"branch": 2, "at": "q = (0, 0, 1/13)", "equivalent_wavevectors": 2, "frequency_cm-1": 6, "speed_km_per_s": 1.5, "lifetime_ps": 190, "percent_of_heat": 1.5}, {"branch": 1, "at": "q = (0, 0, 1/13)", "equivalent_wavevectors": 2, "frequency_cm-1": 6, "speed_km_per_s": 1.5, "lifetime_ps": 190, "percent_of_heat": 1.5}, {"branch": 1, "at": "q = (2/17, 1/17, 1/13)", "equivalent_wavevectors": 16, "frequency_cm-1": 12, "speed_km_per_s": 1.4, "lifetime_ps": 39, "percent_of_heat": 1.4}], "heat_capacity_weighted_anharmonic_linewidth_percent_of_frequency": 5.6, "that_linewidth_without_four_phonon_scattering_percent": 3.5, "cubic_forces_at_classical_thermal_displacements_percent_of_harmonic": 25, "four_phonon_percent_of_heat_carrying_phonons_scattering": 44, "tunnelling_percent_of_conductivity": 8}, "ground_state": {"method": "r²SCAN+rVV10", "program": "dft", "energy_above_hull_meV_per_atom": 5, "magnetic_order": "none"}, "notes_on_the_results": {"notes": ["The conductivity would be 126% higher without four-phonon scattering, and 2% lower in the relaxation-time approximation. The rise without four-phonon scattering is more than those collisions' share suggests, partly since it rests on modes with little other scattering, which are sampled coarsely.", "Our own correction for the longest sound waves, which phono3py's mesh samples poorly, gives 7% of the conductivity.", "At 300 K its phonons are strongly damped. Heat then also shifts their frequencies, which is left out, and can change the value by a third or more.", "A separate calculation of its harmonic spectrum, by frozen waves, found no imaginary mode at its own wavevectors.", "The remaining notes are on the crystal's structure and ground state.", "In r²SCAN+rVV10, a gap as narrow as this crystal's is often half the real one, or less."]}, "run_times": {"this_property": ["Drawing of randomly displaced supercells: 1 s on 4 vCPUs (Intel Xeon).", "r²SCAN+rVV10 single point, 132 runs: from 6 s (16 atoms, 3×3×3 k-mesh) to 50 s (32 atoms, 48 k-points) on 16 vCPUs (AMD EPYC), summing to 44 min.", "r²SCAN DFPT permittivity and Born charges with their ground state (4 atoms, 256 k-points, 1,372-point k-mesh for the density and further k-points of its own for the field's response): 79 s on 4 vCPUs (AMD EPYC).", "phono3py and FourPhonon, phonon Boltzmann transport with three-phonon scattering and randomly sampled four-phonon processes, after a fit of force constants to given forces (4 atoms, 3,757 three-phonon q-points): 1.9 min on 16 vCPUs (Intel Xeon).", "Together these used 12 vCPU-hours."]}}